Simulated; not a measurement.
{"formula": "ScNi2Ag", "space_group": "P4/mmm", "property": "orbital make-up of the electronic states", "method": {"name": "r²SCAN, with Löwdin's projections of the states", "program": "our DFT code", "known_error": "In our tests on 61 crystals, our DFT code and VASP agreed within 0.05 eV on a centre and 1 point on a share nine times in ten, but another choice of orbitals often changes a share by 10 to 60% of itself, and typically moves a centre by 0.1 eV, or by 0.3 for an early metal's d and 0.7 for a metal's p."}, "notes": ["Our DFT code projects the states on free atoms' orbitals, made orthogonal by Löwdin's method, and our own script averages over energy, so counts and shares are approximate.", "A shell's centre is the mean energy of the middle 80% of its filled states, over all its element's atoms, and its marks are the means around their 10% and 90% points. Its count includes its share of the bonds, so a formally empty shell has one too.", "Energies are from the Fermi level, and states are counted down to −12 eV, or −17 for Sc 3d. A shell may have gaps between its marks, so its centre is a mean and needn't be a level. Weight in a distant band can pull a mark far out, and the centre too.", "Densities of states are of both spins, and are converged to about 5%, except beside narrow peaks and in dips. Those at the Fermi level are averaged over about 0.1 eV, so beside a steep edge they take in its tail.", "The d shell of Sc is wide enough to take in part of the neighbours' states, so its weight in the filled states and at the Fermi level can be too high."], "caution": "Some of these results are doubtful; see the notes after them.", "structure": {"cell": {"a": 3.971, "c": 3.58}, "sites": [["Sc", "1a", 0, 0, 0], ["Ni", "2e", 0, 0.5, 0.5], ["Ag", "1c", 0.5, 0.5, 0]], "relaxed_in": "r²SCAN", "starting_structure": "a calculated one from the Alexandria database"}, "values": {"filled_shells": {"Sc 3d": {"electrons_per_atom": 2.0, "centre_eV": -3.01, "lower_mark_eV": -6.0, "upper_mark_eV": -1.3}, "Ni 3d": {"electrons_per_atom": 8.9, "centre_eV": -2.19, "lower_mark_eV": -3.4, "upper_mark_eV": -1.4}, "Ag 4d": {"electrons_per_atom": 9.7, "centre_eV": -6.13, "lower_mark_eV": -6.6, "upper_mark_eV": -4.5}}, "states_at_the_fermi_level_per_eV_per_atom": 0.28, "mean_states_per_eV_per_atom_in_ranges_from_the_fermi_level": {"−1.5 to 0 eV": 0.61, "−0.3 to 0 eV": 0.11, "0 to 0.3 eV": 0.72, "0 to 1.5 eV": 0.98}, "shares_at_the_fermi_level_percent": {"Ni 3d": 45, "Sc 3d": 9, "Ag 4d": 1, "the rest": 45}, "states_at_the_fermi_level_per_eV_per_atom_of_its_element": {"Sc 3d": 0.1, "Ni 3d": 0.25, "Ag 4d": 0.017}}, "ground_state": {"method": "r²SCAN", "program": "our DFT code", "energy_above_hull_meV_per_atom": 140, "magnetic_order": "none"}, "notes_on_the_results": {"notes": ["Within 1.5 eV of the Fermi level the density of states, per eV and atom and averaged over about 0.1 eV, is highest (2.21) at −1.35 eV. Within 1.5 eV of the Fermi level it is lowest (0.060) at −0.35 eV.", "The rest of the states lies in shells that aren't named, such as most elements' outer s, or in no orbital, as between the atoms. At the Fermi level it is so large that the named shells are a poor description. Most metals' empty p shells aren't projected on, so their neighbours' counts and shares take in part of that weight."]}, "run_times": {"this_property": ["Our DFT code, r²SCAN single point with density of states (4 atoms, 810 k-points, 5,202-point k-mesh for the density of states): 35 s on 4 vCPUs (Intel Xeon)."]}}